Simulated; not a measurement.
{"formula": "AgAl2Te3Br", "space_group": "Cm", "property": "band gap", "method": {"name": "HSE06, without phonons or spin–orbit coupling, but for the values that name the coupling", "program": "dft", "known_error": "In our tests on 80 compounds of Cu or Ag, HSE06 missed the measured gap by 0.35 eV on average, and was usually too narrow."}, "notes": ["The change that spin–orbit coupling makes to the gap is from HSE06 made self-consistent with it.", "Coordinates of k are in the reciprocal axes of the conventional cell."], "values": {"band_gap_eV": 2.11, "gap_type": "indirect", "valence_top_at": "zone-boundary point k = (1, 0, 0)", "conduction_bottom_at": "Γ", "least_direct_gap_eV": 2.14, "least_direct_gap_at": "zone-boundary point k = (1, 0, 0)", "band_gap_with_spin_orbit_eV": 2.04, "gap_type_with_spin_orbit": "direct, or nearly so", "least_direct_gap_with_spin_orbit_eV": 2.04}, "structure": {"cell": {"a": 13.928, "b": 4.198, "c": 7.785, "beta": 100.01}, "sites": [["Ag", "2a", 0, 0, 0], ["Al", "2a", 0.2434, 0, 0.7239], ["Al", "2a", 0.4888, 0, 0.4761], ["Te", "2a", 0.4329, 0, 0.779], ["Te", "2a", 0.6824, 0, 0.5236], ["Te", "2a", 0.9216, 0, 0.294], ["Br", "2a", 0.2007, 0, 0.9993]], "relaxed_in": "r²SCAN+rVV10", "starting_structure": "a calculated one, made by putting other elements into a structure from the Materials Project or the Crystallography Open Database and relaxing it with the learned potential PET-OMat"}, "ground_state": {"method": "r²SCAN+rVV10", "program": "dft", "energy_above_hull_meV_per_atom": 43, "band_gap_eV": 1.68, "band_gap_with_spin_orbit_eV": 1.63, "magnetic_order": "none"}, "run_times": {"this_property": ["HSE06 single point with band energies (7 atoms, 48 k-points, bands at 1 k-point): 24 s on 16 vCPUs (Intel Xeon).", "HSE06 single point (7 atoms, 16 k-points): 12 s on 16 vCPUs (Intel Xeon).", "HSE06+SOC single point (7 atoms, 16 k-points): 57 s on 16 vCPUs (Intel Xeon).", "Together these used 25 vCPU-minutes."]}}